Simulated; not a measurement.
{"formula": "C16H32N8O4PtS4", "space_group": "P-1", "property": "refractive index and optical absorption", "method": {"name": "r²SCAN+rVV10 by independent particles, moved to HSE06's gap, without excitons, local fields, phonons or spin–orbit coupling", "program": "dft", "known_error": "In our tests on three crystals of molecules or rare-gas atoms the refractive index was 6 to 9% too high, partly because their relaxed cells are denser than the measured ones."}, "notes": ["If p, d or f levels of Pt form a band edge, spin–orbit coupling mixes them, which can brighten a weak or forbidden transition, though not one that parity forbids, and can shrink the spread between polarisations.", "If this gap lies between the filled and the empty d levels of Pt, excitations within that shell can absorb light far below it.", "The onsets rest on HSE06's gap, which is too narrow in such crystals, and leave out excitons, which lower a real edge and so take back much of that error, or reverse it. In our two tests, that gap lay 0.3 and 0.4 eV above the measured edge of absorption.", "Coordinates of k are in the reciprocal axes of the conventional cell.", "The remaining notes are on the crystal's structure and ground state.", "In a crystal of molecules, the gap in r²SCAN+rVV10 was typically 35 to 45% narrower than by G₀W₀ in our tests."], "values": {"refractive_index_at_long_wavelengths": 1.81, "electronic_permittivity": 3.28, "refractive_index_at_589_nm": 1.86, "refractive_index_at_589_nm_by_polarisation": {"at 31° from a": 1.73, "at 28° from b": 1.9, "at 63° from c": 1.94}, "birefringence_at_long_wavelengths": 0.189, "birefringence_at_589_nm": 0.214, "abbe_number": 23, "onset_of_direct_absorption_at_1_per_μm_eV": 3.59, "onset_above_band_gap_eV": 0.0, "onset_of_direct_absorption_at_10_per_μm_eV": 4.79, "direct_absorption_at_589_nm_per_μm": 0, "efficiency_of_an_ideal_solar_cell_0.5_μm_thick_by_direct_absorption_percent": 0.3}, "structure": {"cell": {"a": 8.515, "b": 9.171, "c": 9.339, "alpha": 85.15, "beta": 67.47, "gamma": 65.72}, "sites": [["N", "2i", 0.0843, 0.8871, 0.6377], ["N", "2i", 0.1481, 0.6072, 0.8702], ["N", "2i", 0.2613, 0.0183, 0.4859], ["N", "2i", 0.4635, 0.4921, 0.8129], ["H", "2i", 0.0224, 0.1124, 0.2623], ["H", "2i", 0.0101, 0.4874, 0.8281], ["H", "2i", 0.0259, 0.7068, 0.8979], ["H", "2i", 0.0855, 0.6828, 0.5617], ["H", "2i", 0.1629, 0.7957, 0.4085], ["H", "2i", 0.1913, 0.3632, 0.8909], ["H", "2i", 0.2232, 0.2588, 0.4532], ["H", "2i", 0.2478, 0.421, 0.6985], ["H", "2i", 0.2669, 0.6253, 0.1967], ["H", "2i", 0.3117, 0.6801, 0.5048], ["H", "2i", 0.3024, 0.9458, 0.3881], ["H", "2i", 0.2995, 0.4619, 0.3156], ["H", "2i", 0.3748, 0.1534, 0.5507], ["H", "2i", 0.3825, 0.4239, 0.112], ["H", "2i", 0.4484, 0.1104, 0.3472], ["H", "2i", 0.465, 0.3797, 0.8091], ["Pt", "1a", 0, 0, 0], ["C", "2i", 0.144, 0.0029, 0.6231], ["C", "2i", 0.1503, 0.4612, 0.8194], ["C", "2i", 0.1662, 0.7549, 0.521], ["C", "2i", 0.3017, 0.6221, 0.8576], ["C", "2i", 0.3304, 0.1424, 0.4585], ["C", "2i", 0.3655, 0.0864, 0.058], ["C", "2i", 0.3619, 0.504, 0.2038], ["C", "2i", 0.4794, 0.9262, 0.0898], ["O", "2i", 0.2031, 0.1888, 0.1293], ["O", "2i", 0.4515, 0.8395, 0.2], ["S", "2i", 0.0683, 0.1366, 0.7797], ["S", "2i", 0.3019, 0.8028, 0.8943]], "relaxed_in": "r²SCAN+rVV10", "starting_structure": "a measured one from the Crystallography Open Database"}, "ground_state": {"method": "r²SCAN+rVV10", "program": "dft", "energy_above_hull_meV_per_atom": 168, "magnetic_order": "none"}, "notes_on_the_results": {"notes": ["Every transition is moved up by 1.14 eV, which makes the least direct gap 3.59 eV, as in HSE06. That is also its band gap.", "The transition across r²SCAN+rVV10's least direct gap, at the zone-boundary point k = (0.5, 0.5, 0), is weak: its Kane energy 2|p|²/m is 0.04 eV, as a mean over polarisations. The first transition at that point whose mean Kane energy is 1 eV or more lies 1.32 eV higher.", "Some polarisation reaches 1 per μm at 3.59 eV, and each has done so by 4.28 eV. But they don't all reach it at once until 4.82 eV.", "Up to 11 eV, the mean ε₂, smoothed by 0.1 eV, has peaks of 5.8 at 5.0 eV, 4.2 at 6.1 eV and 2.3 at 8.3 eV."]}, "run_times": {"this_property": ["HSE06 single point with band energies (65 atoms, 12 k-points, bands at 6 k-points): 33 s on 32 vCPUs (Intel Xeon).", "r²SCAN+rVV10 single point with independent-particle optics (65 atoms, 36 k-points, 258 bands, k·p interpolation between the k-points): 68 s on 16 vCPUs (Intel Xeon).", "r²SCAN+rVV10 single point with independent-particle optics (65 atoms, 36 k-points, 1 k-point for the optics, 88 empty bands): 44 s on 16 vCPUs (Intel Xeon).", "Together these used 47 vCPU-minutes."]}}